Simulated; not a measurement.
{"material": "amorphous SiO₂/largely crystalline HfO₂ with an oxide layer of 50% Ba and 50% In, at 3.6×10¹⁴ cations/cm²", "family": "thinner and thicker dipole layers between amorphous silica and largely crystalline hafnia", "design": {"dopant": "Ba", "codopant": "In", "share": 50, "cations": 4}, "added_cations_1e14_per_cm2": {"Ba": 1.81, "In": 1.81}, "method": "Learned potentials made this structure. NEP89 quenched the two films, and PET-MAD relaxed them, and then, with every mass set to 25 u, melted the middle of the stack at 5000 K, held it at 3200 K for 4.5 ps, cooled it to 1400 K in 9 ps and then to 100 K, and relaxed it. r²SCAN at 500 eV (PAW, Γ point, dipole correction) then relaxed it for up to 12 steps, towards 0.12 eV/Å. Atoms tagged 0 stayed where the potentials put them, and those tagged 2 moved as one body. The undoped stacks' and crystalline oxides' values were calculated beforehand in the DFT code, with the same PAW files. A threshold shift is the vacuum step of a blank, which is the same stack with a layer of HfO₂, less this stack's. The blank's layer has as many cations as this one. What HSE06 adds to the blank is taken from a blank with eight. No cell was tested for whether bonds still join the silica to the hafnia.", "check_against_measurements": "At this dose the method failed its check. With La, Al and Y, mean shifts from the blank were 0.165 V off, where predicting no shift gives 0.166, though the three came out in the measured order. From the stack with no layer, which wasn't the check's zero, they were 0.05 V off. The measured values were interpolated or scaled from other doses, and the other elements and quantities are unchecked at this one. No measured shift was compared for Ba. No measured shift was compared for In.", "limits": "There is no silicon channel, gate metal or fixed charge, and the layer was put at the interface by hand. The potentials have no explicit long-range electrostatics. PET-MAD's energies favour large dipoles more than r²SCAN's do, so it probably exaggerates differences between layers. The slab's free faces can set its gap. The melt's height is fixed by an assumed volume for each oxide, which the added thickness mostly repeats.", "note": "This is one small glass. Its step scatters from glass to glass by 0.6 to 1.2 V, depending on the layer, so only the mean of many is a prediction. A state's shares are as the DFT code divides it among the atoms, and another division would give other shares.", "zero_of_the_shifts": "The blank only adds HfO₂ to HfO₂, which should shift nothing, yet its vacuum step lies 0.21 ± 0.05 V from that of the stack with no layer, for an unknown cause. So the zero of these shifts is unsure by about that much, and those from the blank were mostly more negative than the measured ones.", "threshold_shift_of_all_cells_V": {"mean": -0.468, "standard_error": 0.082, "cells": 128, "mean_from_the_stack_with_no_layer": -0.255}, "r2SCAN": {"vacuum_step_hafnia_less_silica_eV": -1.42, "slab_gap_eV": 3.641, "highest_filled_state_shares": {"O": 0.95, "Si": 0.04, "Hf": 0.0, "In": 0.01, "Ba": 0.01}, "lowest_empty_state_shares": {"O": 0.52, "Si": 0.05, "Hf": 0.05, "In": 0.38, "Ba": 0.01}, "threshold_shift_V": 0.007, "largest_force_left_eV_per_angstrom": 0.108, "dopants": {"Ba": {"effective_coordination_number": 6.25, "oxygen_bond_angstrom": 2.723, "share_of_its_oxygens_on_Si": 0.67, "share_of_its_oxygens_on_Hf": 0.4}, "In": {"effective_coordination_number": 4.26, "oxygen_bond_angstrom": 2.072, "share_of_its_oxygens_on_Si": 0.78, "share_of_its_oxygens_on_Hf": 0.33}}, "Si_O_Si_bridges": 43, "oxygens_on_one_Si": 10, "O_O_bonds": 0}, "structure_from_the_learned_potentials": {"cell_angstrom": [10.5, 10.5, 28.0], "elements": "O O O O O Si Si Si Si O Si Si O O O O O O O O Si Si O O Si Si O O O O Si O O Si Si O O Si O O Si Si Si Si O Si O O O O O O Si Si O O O Si O O O O O Si O O O O O Si O O Hf O Hf Hf Hf Hf O O O O O O O O O O O Hf O O O O O O O O O O O O O O Hf Hf Hf O O O O O Hf Hf Hf O O O O O Hf Hf Hf Hf Hf Hf O Hf O Hf Hf O O O O O Hf Hf O O Hf O O O In O O Ba O In O Ba O", "tags": "011010011110010011100101011000111100001111111011100001110000000000111001221111211121211221222121121212211212212121211212122122221122111121222112111111111", "positions_angstrom": [[1.5, 6.109, 8.639], [3.688, 2.207, 16.548], [1.864, 1.444, 9.759], [9.453, 1.032, 5.312], [0.919, 10.133, 11.377], [4.208, 8.184, 6.318], [9.647, 2.476, 6.107], [9.064, 9.224, 13.545], [0.694, 8.532, 11.454], [3.87, 9.342, 10.667], [8.287, 4.586, 9.429], [3.072, 6.487, 8.506], [7.533, 4.379, 8.009], [9.592, 8.43, 17.063], [8.498, 3.562, 5.694], [2.8, 2.696, 7.632], [2.156, 0.64, 14.678], [4.118, 2.074, 13.904], [4.516, 7.263, 12.391], [9.347, 2.106, 7.67], [7.524, 4.675, 6.422], [5.625, 2.693, 13.837], [7.769, 8.031, 7.751], [6.629, 1.464, 13.48], [6.704, 9.218, 7.781], [0.048, 6.751, 8.963], [7.354, 5.844, 12.867], [3.265, 4.152, 5.547], [8.193, 6.123, 6.038], [9.105, 8.671, 5.511], [3.566, 1.264, 15.198], [5.738, 3.736, 12.59], [9.624, 0.631, 9.737], [9.802, 3.507, 11.556], [9.963, 10.041, 5.824], [0.976, 9.902, 5.304], [5.645, 8.907, 6.596], [2.952, 1.328, 8.496], [5.958, 0.489, 11.074], [6.399, 1.476, 17.242], [7.081, 4.474, 12.092], [3.633, 7.793, 11.2], [0.512, 0.946, 10.542], [6.58, 0.124, 12.577], [9.301, 5.846, 9.424], [2.338, 2.895, 6.075], [8.4, 3.518, 12.445], [3.64, 6.745, 9.982], [7.072, 4.737, 10.487], [3.351, 7.867, 7.671], [0.69, 3.065, 5.943], [9.98, 10.101, 7.446], [4.397, 5.188, 6.186], [5.039, 10.231, 9.969], [5.947, 9.144, 9.197], [8.15, 10.095, 12.486], [5.934, 4.643, 5.982], [2.359, 10.478, 5.92], [3.961, 5.355, 7.754], [3.424, 9.337, 5.498], [2.252, 0.192, 7.552], [2.692, 1.472, 5.325], [4.458, 0.77, 8.76], [8.807, 7.499, 6.644], [10.143, 7.243, 7.508], [4.354, 6.725, 5.571], [0.202, 7.947, 10.043], [0.205, 4.687, 12.032], [9.268, 3.409, 10.006], [9.003, 0.622, 8.228], [7.481, 0.161, 7.798], [10.165, 8.289, 12.679], [3.943, 5.04, 22.267], [5.093, 3.289, 22.692], [8.164, 8.501, 18.589], [5.501, 3.414, 17.221], [0.263, 6.794, 17.534], [0.032, 10.314, 17.283], [10.343, 3.299, 22.696], [1.424, 10.302, 18.978], [4.396, 8.174, 17.641], [1.468, 3.297, 18.99], [2.651, 3.297, 22.642], [8.209, 8.104, 14.292], [5.414, 5.04, 20.878], [9.256, 10.29, 18.81], [9.253, 3.29, 18.58], [5.413, 8.542, 20.875], [10.34, 10.298, 22.69], [5.544, 10.096, 17.331], [7.898, 10.296, 22.641], [7.94, 8.546, 20.684], [5.414, 1.544, 20.873], [4.034, 3.21, 18.773], [2.648, 10.294, 22.638], [6.771, 10.205, 19.053], [1.47, 5.038, 17.076], [2.692, 1.549, 20.683], [0.094, 2.005, 11.793], [2.691, 8.548, 20.678], [9.53, 5.278, 16.898], [5.09, 10.293, 22.688], [5.088, 6.791, 22.69], [9.296, 1.407, 16.89], [5.742, 6.762, 16.99], [1.279, 10.299, 21.165], [2.758, 1.649, 18.477], [7.942, 5.045, 20.686], [10.339, 6.795, 22.692], [5.271, 7.044, 15.155], [7.897, 6.799, 22.641], [0.033, 3.224, 15.056], [6.532, 3.293, 21.166], [8.032, 1.545, 18.504], [1.282, 3.299, 21.167], [1.261, 1.524, 17.111], [6.828, 6.805, 18.982], [7.943, 1.548, 20.685], [4.454, 10.455, 15.645], [7.9, 3.296, 22.642], [2.804, 4.872, 18.573], [3.941, 8.542, 22.264], [9.191, 8.546, 22.269], [8.175, 5.049, 18.548], [6.528, 6.792, 21.166], [9.194, 5.045, 22.27], [2.647, 6.798, 22.634], [3.946, 1.542, 22.266], [1.808, 6.812, 18.996], [0.133, 3.291, 17.065], [6.53, 10.294, 21.166], [0.163, 8.548, 20.879], [4.347, 5.314, 17.4], [6.78, 3.347, 18.98], [1.572, 8.528, 16.958], [9.932, 10.224, 14.516], [9.195, 1.548, 22.27], [2.756, 8.734, 18.569], [0.164, 1.551, 20.879], [2.692, 5.042, 20.681], [1.277, 6.796, 21.162], [9.427, 6.764, 19.0], [5.913, 3.375, 15.248], [0.163, 5.047, 20.877], [6.326, 7.522, 13.458], [6.874, 8.594, 17.0], [2.114, 7.882, 11.881], [9.608, 5.646, 14.08], [5.688, 9.488, 13.245], [0.368, 1.5, 14.083], [3.946, 10.492, 18.53], [3.203, 8.475, 14.475], [6.875, 5.034, 17.018]]}, "structure_after_r2SCAN": {"cell_angstrom": [10.5, 10.5, 28.0], "elements": "O O O O O Si Si Si Si O Si Si O O O O O O O O Si Si O O Si Si O O O O Si O O Si Si O O Si O O Si Si Si Si O Si O O O O O O Si Si O O O Si O O O O O Si O O O O O Si O O Hf O Hf Hf Hf Hf O O O O O O O O O O O Hf O O O O O O O O O O O O O O Hf Hf Hf O O O O O Hf Hf Hf O O O O O Hf Hf Hf Hf Hf Hf O Hf O Hf Hf O O O O O Hf Hf O O Hf O O O In O O Ba O In O Ba O", "tags": "011010011110010011100101011000111100001111111011100001110000000000111001221111211121211221222121121212211212212121211212122122221122111121222112111111111", "positions_angstrom": [[1.5, 6.109, 8.639], [3.389, 2.209, 16.334], [1.853, 1.457, 9.746], [9.453, 1.032, 5.312], [0.906, 10.15, 11.354], [4.208, 8.184, 6.318], [9.647, 2.476, 6.107], [9.034, 9.223, 13.592], [0.674, 8.561, 11.454], [3.869, 9.364, 10.656], [8.283, 4.594, 9.419], [3.072, 6.487, 8.506], [7.533, 4.379, 8.009], [9.236, 8.438, 16.939], [8.498, 3.562, 5.694], [2.8, 2.696, 7.632], [1.996, 0.649, 14.421], [4.024, 2.033, 13.7], [4.486, 7.275, 12.368], [9.347, 2.106, 7.67], [7.524, 4.675, 6.422], [5.518, 2.681, 13.723], [7.769, 8.031, 7.751], [6.588, 1.488, 13.453], [6.704, 9.218, 7.781], [0.05, 6.754, 8.966], [7.285, 5.827, 12.878], [3.265, 4.152, 5.547], [8.193, 6.123, 6.038], [9.105, 8.671, 5.511], [3.384, 1.267, 14.98], [5.696, 3.714, 12.48], [9.614, 0.627, 9.736], [9.776, 3.509, 11.512], [9.963, 10.041, 5.824], [0.976, 9.902, 5.304], [5.645, 8.907, 6.596], [2.952, 1.328, 8.496], [6.002, 0.486, 11.048], [6.044, 1.492, 17.119], [7.048, 4.477, 12.061], [3.621, 7.816, 11.179], [0.504, 0.961, 10.525], [6.605, 0.138, 12.562], [9.313, 5.834, 9.408], [2.338, 2.895, 6.075], [8.379, 3.538, 12.406], [3.636, 6.752, 9.977], [7.073, 4.788, 10.469], [3.351, 7.867, 7.671], [0.69, 3.065, 5.943], [9.98, 10.101, 7.446], [4.397, 5.188, 6.186], [5.05, 10.238, 9.962], [5.942, 9.136, 9.192], [8.203, 10.162, 12.528], [5.934, 4.643, 5.982], [2.359, 10.478, 5.92], [3.961, 5.355, 7.754], [3.424, 9.337, 5.498], [2.252, 0.192, 7.552], [2.692, 1.472, 5.325], [4.458, 0.77, 8.76], [8.807, 7.499, 6.644], [10.143, 7.243, 7.508], [4.354, 6.725, 5.571], [0.148, 7.941, 10.07], [0.19, 4.696, 11.944], [9.232, 3.391, 9.974], [9.003, 0.622, 8.228], [7.481, 0.161, 7.798], [10.208, 8.358, 12.747], [3.552, 5.062, 22.108], [4.702, 3.311, 22.533], [7.811, 8.537, 18.446], [5.145, 3.43, 17.076], [-0.11, 6.808, 17.396], [-0.351, 10.336, 17.041], [9.952, 3.321, 22.537], [1.039, 10.322, 18.794], [4.005, 8.208, 17.448], [1.073, 3.301, 18.791], [2.26, 3.319, 22.484], [8.168, 8.065, 14.246], [5.023, 5.062, 20.719], [8.869, 10.33, 18.597], [8.872, 3.308, 18.488], [5.022, 8.564, 20.717], [9.949, 10.32, 22.532], [5.193, 10.111, 17.208], [7.507, 10.318, 22.482], [7.549, 8.568, 20.525], [5.023, 1.566, 20.714], [3.63, 3.212, 18.59], [2.258, 10.316, 22.48], [6.394, 10.223, 18.917], [1.132, 5.08, 16.89], [2.302, 1.571, 20.524], [0.055, 2.014, 11.766], [2.3, 8.57, 20.52], [9.183, 5.251, 16.785], [4.7, 10.315, 22.529], [4.697, 6.813, 22.532], [8.942, 1.504, 16.748], [5.39, 6.775, 16.912], [0.888, 10.321, 21.006], [2.377, 1.651, 18.277], [7.551, 5.067, 20.527], [9.948, 6.817, 22.533], [5.06, 7.029, 15.051], [7.506, 6.821, 22.483], [-0.228, 3.255, 14.926], [6.141, 3.315, 21.007], [7.667, 1.574, 18.36], [0.891, 3.321, 21.009], [0.927, 1.515, 16.866], [6.447, 6.837, 18.846], [7.552, 1.57, 20.526], [4.233, 10.451, 15.458], [7.51, 3.318, 22.484], [2.422, 4.888, 18.406], [3.55, 8.564, 22.105], [8.8, 8.568, 22.11], [7.811, 5.061, 18.415], [6.137, 6.814, 21.008], [8.804, 5.067, 22.111], [2.256, 6.82, 22.476], [3.556, 1.564, 22.108], [1.419, 6.835, 18.842], [-0.253, 3.303, 16.949], [6.139, 10.316, 21.007], [-0.228, 8.57, 20.72], [3.985, 5.335, 17.28], [6.388, 3.372, 18.84], [1.217, 8.522, 16.775], [9.824, 10.209, 14.668], [8.804, 1.57, 22.112], [2.364, 8.76, 18.401], [-0.226, 1.573, 20.721], [2.301, 5.064, 20.522], [0.886, 6.818, 21.004], [9.051, 6.781, 18.858], [5.684, 3.384, 15.139], [-0.228, 5.069, 20.718], [6.257, 7.51, 13.462], [6.524, 8.616, 16.874], [2.094, 7.897, 11.844], [9.592, 5.646, 13.982], [5.733, 9.489, 13.214], [0.206, 1.524, 14.036], [3.56, 10.51, 18.354], [2.991, 8.422, 14.43], [6.514, 5.056, 16.904]]}, "run_times": ["melt and quench of 2 cells with the learned potential PET-MAD, 64 runs (153 atoms): 2,117 to 4,718 s each on 4 vCPUs (AMD EPYC, Intel Xeon).", "r²SCAN relaxation, 128 runs (153 atoms): 93 to 873 s each on 16 vCPUs (AMD EPYC, Intel Xeon).", "HSE06 single point, 4 runs (153 atoms): 339 to 853 s each on 16 vCPUs (AMD EPYC, Intel Xeon)."]}